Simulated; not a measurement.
{"material": "amorphous Ca₀.₆Si₀.₄O₁.₂N₀.₁₃ on 4H-SiC", "family": "amorphous insulators on GaN and silicon carbide", "design": {"channel": "4H-SiC", "host": "Ca", "guest": "Si", "share": 0.4, "nitrogen": 0.1}, "what": "one cell of amorphous Ca₀.₆Si₀.₄O₁.₂N₀.₁₃", "formula": "Ca30N6O61Si20", "method": "Quenched from the melt with the learned potential PET-MAD, which also gave the vibrations, and relaxed with its cell in r²SCAN (our DFT code). The gap with vibrations is from one snapshot, so its difference from the gap at rest is noisy. A gap is at Γ. It passes over one filled level for every 20 anions, and up to as many empty ones that are spread over fewer than ten atoms. The optical permittivity is from r²SCAN in VASP.", "check_against_measurements": {"summary": "Barriers for holes were compared with 18 photoemission values from three groups, mostly of simple oxides on GaN. A change of insulator within one group's values was 0.63 eV off, against 1.03 eV for predicting no change, but among the metal oxides alone it was hardly better than predicting no change. Barriers for electrons failed the same check (1.6 eV off, no better than no change), and oxynitrides, the interface's own dipole and the other properties are unchecked.", "properties": {"barrier for holes": {"bar": "missed, with an error in a change of 0.63 eV, where 0.5 was allowed and predicting no change gives 1.03", "least_change_taken_as_resolved": "0.65 eV"}}, "failed": {"barrier for electrons": "an error in a change of 1.63 eV, against a bar of 0.50 and 1.60 for predicting no change"}}, "known_limit": "Against 12 measured cases on GaN and SiC, ten of this method's conduction edges were within about 0.8 eV, as often high as low. MgO's was about 3 eV too low, and that of an oxide of Al and Ti 1.5 eV too high. So a change in the barrier for electrons between insulators was no better than predicting none.", "caveats": ["By our own rule, a cell is partly crystallised if its cations' strongest Bragg peak is over half a perfect crystal's. Glassy ones have 0.15 to 0.4 of it, and some lie between.", "The hybrid's gaps of these glasses can miss those of real films by about 2 eV either way. Silica's is 9.9 eV against a measured 8.9 (Afanas'ev and Stesmans, 2000), and MgO's barriers on GaN are 2.3 eV for holes and 0.1 for electrons, against a measured 1.2 and 2.8 (Supardan and colleagues, 2019)."], "quench_ps": 14.1, "partly_crystallised": false, "density_g_cm3": 2.771, "optical_permittivity_zz": 2.823, "gap_ev": {"r2scan": 3.807, "hse06": 4.796, "dielectric_dependent_pbe0": 6.448, "dielectric_dependent_pbe0_with_vibrations": 5.963}, "cations": {"Ca": {"anions_around": 5.767, "median_bond_angstrom": 2.381}, "Si": {"anions_around": 4.0, "median_bond_angstrom": 1.647}}, "largest_force_left_ev_angstrom": 0.042, "structure_from_learned_potential": {"lattice_angstrom": [[12.014, 0.0, 0.0], [0.0, 12.014, 0.0], [0.0, 0.0, 12.014]], "sites_fractional": [["O", 0.2341, 0.2471, 0.0594], ["O", 0.4453, 0.181, 0.8987], ["Si", 0.5194, 0.4044, 0.3075], ["O", 0.2166, 0.0177, 0.9391], ["Ca", 0.0881, 0.1543, 0.1332], ["Ca", 0.9347, 0.0123, 0.4354], ["Ca", 0.7645, 0.6497, 0.8806], ["Ca", 0.6057, 0.2654, 0.5116], ["O", 0.9813, 0.1749, 0.5012], ["Si", 0.9045, 0.2871, 0.4786], ["O", 0.237, 0.8725, 0.1162], ["Ca", 0.4162, 0.2409, 0.0998], ["Si", 0.5827, 0.8328, 0.7557], ["O", 0.746, 0.737, 0.4113], ["Ca", 0.0478, 0.0232, 0.872], ["Si", 0.9135, 0.366, 0.2294], ["Ca", 0.8244, 0.8937, 0.7171], ["O", 0.9836, 0.6559, 0.4737], ["O", 0.964, 0.8446, 0.8598], ["Ca", 0.4139, 0.7249, 0.9015], ["O", 0.6778, 0.0433, 0.3132], ["Ca", 0.1574, 0.8691, 0.2995], ["O", 0.0809, 0.1908, 0.7831], ["Ca", 0.2567, 0.2051, 0.8774], ["O", 0.448, 0.8344, 0.7407], ["O", 0.3987, 0.6246, 0.2546], ["Ca", 0.7582, 0.1381, 0.6884], ["Si", 0.3953, 0.8767, 0.4155], ["O", 0.65, 0.2249, 0.8387], ["O", 0.7621, 0.5627, 0.7102], ["O", 0.4064, 0.9009, 0.9843], ["O", 0.598, 0.7268, 0.8416], ["O", 0.0552, 0.8684, 0.4606], ["Ca", 0.8757, 0.4198, 0.6925], ["O", 0.9611, 0.9569, 0.0425], ["O", 0.7193, 0.6837, 0.1668], ["O", 0.9866, 0.1839, 0.9751], ["O", 0.0292, 0.384, 0.8924], ["O", 0.6216, 0.8876, 0.1364], ["Ca", 0.8925, 0.6773, 0.3016], ["Si", 0.737, 0.8052, 0.1157], ["Ca", 0.1144, 0.2396, 0.6083], ["Si", 0.8754, 0.9049, 0.9448], ["Si", 0.7028, 0.99, 0.1935], ["N", 0.8135, 0.8967, 0.2022], ["O", 0.2581, 0.5401, 0.1102], ["O", 0.4731, 0.6076, 0.5602], ["O", 0.4033, 0.2275, 0.4933], ["Ca", 0.7879, 0.2068, 0.9739], ["O", 0.0373, 0.3249, 0.194], ["Si", 0.2941, 0.6456, 0.3453], ["Ca", 0.0838, 0.7203, 0.789], ["Si", 0.3786, 0.2699, 0.6157], ["O", 0.6634, 0.8004, 0.6496], ["N", 0.361, 0.4158, 0.6298], ["O", 0.2866, 0.1964, 0.6781], ["O", 0.5586, 0.2768, 0.3163], ["O", 0.6104, 0.494, 0.2736], ["Ca", 0.3447, 0.7426, 0.6203], ["Ca", 0.8043, 0.6791, 0.5696], ["N", 0.7824, 0.8118, 0.9856], ["Si", 0.0389, 0.7628, 0.5412], ["O", 0.5147, 0.8563, 0.3569], ["Ca", 0.4796, 0.1028, 0.3572], ["O", 0.4975, 0.2474, 0.6888], ["O", 0.8176, 0.9973, 0.5758], ["O", 0.8735, 0.2641, 0.8019], ["O", 0.4832, 0.4315, 0.4369], ["Si", 0.5236, 0.2645, 0.8259], ["O", 0.7934, 0.2872, 0.5647], ["O", 0.0077, 0.7904, 0.1865], ["O", 0.715, 0.0852, 0.0987], ["Ca", 0.5999, 0.6813, 0.3255], ["Ca", 0.5768, 0.5743, 0.721], ["O", 0.3301, 0.7545, 0.4181], ["O", 0.8411, 0.0148, 0.8705], ["Ca", 0.6691, 0.9223, 0.4792], ["O", 0.9521, 0.7802, 0.6443], ["O", 0.1544, 0.7171, 0.6016], ["N", 0.2391, 0.4154, 0.8358], ["O", 0.8228, 0.3256, 0.1285], ["Si", 0.2685, 0.9024, 0.9855], ["Ca", 0.4253, 0.9117, 0.1758], ["Ca", 0.1053, 0.5318, 0.5359], ["Si", 0.4037, 0.5014, 0.5205], ["Ca", 0.1418, 0.4042, 0.0642], ["Ca", 0.1457, 0.6961, 0.0833], ["Ca", 0.7299, 0.494, 0.1315], ["O", 0.4763, 0.0827, 0.162], ["O", 0.6144, 0.9599, 0.7922], ["O", 0.991, 0.3811, 0.538], ["Si", 0.9519, 0.9123, 0.1725], ["Ca", 0.466, 0.0342, 0.6637], ["O", 0.3778, 0.5945, 0.7715], ["O", 0.2937, 0.5445, 0.4427], ["Ca", 0.7181, 0.2216, 0.242], ["O", 0.8998, 0.5026, 0.2271], ["N", 0.8625, 0.3025, 0.3466], ["O", 0.3984, 0.914, 0.5417], ["O", 0.5698, 0.3487, 0.0517], ["O", 0.0169, 0.0034, 0.2482], ["Ca", 0.5559, 0.0283, 0.9722], ["Si", 0.9926, 0.256, 0.8623], ["O", 0.3267, 0.9604, 0.3359], ["O", 0.5915, 0.0871, 0.5389], ["O", 0.4645, 0.5456, 0.0438], ["Si", 0.5453, 0.4522, 0.9716], ["O", 0.1797, 0.6707, 0.2877], ["O", 0.0995, 0.5823, 0.9267], ["Si", 0.356, 0.4612, 0.7771], ["Si", 0.3815, 0.5294, 0.1525], ["Si", 0.1145, 0.4805, 0.8376], ["O", 0.6593, 0.5184, 0.9474], ["O", 0.411, 0.4129, 0.2202], ["O", 0.0587, 0.52, 0.7205], ["O", 0.2267, 0.7925, 0.914], ["N", 0.4823, 0.4069, 0.8446]]}, "structure_after_r2scan": {"lattice_angstrom": [[12.019, 0.504, -0.03], [0.504, 11.927, 0.121], [-0.03, 0.121, 11.825]], "sites_fractional": [["O", 0.2527, 0.2446, 0.071], ["O", 0.4666, 0.1778, 0.8908], ["Si", 0.5307, 0.3984, 0.3231], ["O", 0.2122, 0.0294, 0.9601], ["Ca", 0.1143, 0.1391, 0.131], ["Ca", 0.9056, 0.033, 0.4191], ["Ca", 0.7661, 0.654, 0.8865], ["Ca", 0.6422, 0.1902, 0.5125], ["O", 0.9745, 0.1593, 0.5354], ["Si", 0.9141, 0.2829, 0.4872], ["O", 0.242, 0.8687, 0.1244], ["Ca", 0.4364, 0.2441, 0.0886], ["Si", 0.5716, 0.8274, 0.7456], ["O", 0.7378, 0.7366, 0.3953], ["Ca", 0.0539, 0.0176, 0.8719], ["Si", 0.9239, 0.3483, 0.2374], ["Ca", 0.7893, 0.9144, 0.7023], ["O", 0.9774, 0.6497, 0.4748], ["O", 0.9545, 0.8455, 0.849], ["Ca", 0.4167, 0.7266, 0.9032], ["O", 0.7083, 0.047, 0.3199], ["Ca", 0.1486, 0.8647, 0.3016], ["O", 0.0827, 0.1925, 0.7807], ["Ca", 0.2644, 0.2078, 0.8851], ["O", 0.4368, 0.8346, 0.7365], ["O", 0.4022, 0.6226, 0.2556], ["Ca", 0.8237, 0.1665, 0.7016], ["Si", 0.3712, 0.8875, 0.4191], ["O", 0.6679, 0.2249, 0.8147], ["O", 0.7709, 0.5724, 0.7156], ["O", 0.4076, 0.9007, 0.9891], ["O", 0.5963, 0.7204, 0.8337], ["O", 0.0243, 0.8678, 0.4473], ["Ca", 0.8939, 0.4326, 0.688], ["O", 0.9521, 0.9551, 0.0308], ["O", 0.7265, 0.6829, 0.1428], ["O", 0.9962, 0.1757, 0.9793], ["O", 0.0563, 0.377, 0.9142], ["O", 0.6207, 0.8951, 0.1481], ["Ca", 0.8973, 0.6744, 0.2955], ["Si", 0.7368, 0.8119, 0.1063], ["Ca", 0.1373, 0.2155, 0.5926], ["Si", 0.8671, 0.9152, 0.9308], ["Si", 0.7062, 0.9937, 0.1963], ["N", 0.8159, 0.8897, 0.1944], ["O", 0.272, 0.5367, 0.106], ["O", 0.4725, 0.609, 0.5694], ["O", 0.3303, 0.2568, 0.4919], ["Ca", 0.7866, 0.216, 0.9739], ["O", 0.0513, 0.3063, 0.2055], ["Si", 0.2933, 0.6482, 0.344], ["Ca", 0.0748, 0.7164, 0.7855], ["Si", 0.3713, 0.2792, 0.6178], ["O", 0.6498, 0.8045, 0.6336], ["N", 0.3596, 0.4245, 0.6407], ["O", 0.3029, 0.1945, 0.6954], ["O", 0.5686, 0.2671, 0.3385], ["O", 0.6191, 0.4825, 0.2801], ["Ca", 0.329, 0.7419, 0.6232], ["Ca", 0.7935, 0.6795, 0.5626], ["N", 0.763, 0.8386, 0.97], ["Si", 0.0182, 0.7639, 0.5354], ["O", 0.4933, 0.8505, 0.3661], ["Ca", 0.4202, 0.1396, 0.36], ["O", 0.5026, 0.2443, 0.6696], ["O", 0.7702, 0.0411, 0.5655], ["O", 0.8836, 0.2975, 0.8221], ["O", 0.488, 0.4299, 0.449], ["Si", 0.5371, 0.2585, 0.809], ["O", 0.8051, 0.3089, 0.5715], ["O", 0.0135, 0.7865, 0.1772], ["O", 0.7102, 0.0877, 0.096], ["Ca", 0.5965, 0.6799, 0.3139], ["Ca", 0.588, 0.5592, 0.7276], ["O", 0.3091, 0.7656, 0.4078], ["O", 0.8389, 0.0316, 0.8544], ["Ca", 0.6451, 0.9176, 0.4598], ["O", 0.9234, 0.7907, 0.6314], ["O", 0.1369, 0.7208, 0.6009], ["N", 0.2559, 0.4157, 0.8527], ["O", 0.8368, 0.319, 0.1317], ["Si", 0.2698, 0.9057, 0.994], ["Ca", 0.4242, 0.9263, 0.1841], ["Ca", 0.1147, 0.5237, 0.5363], ["Si", 0.4075, 0.5049, 0.5308], ["Ca", 0.1532, 0.4028, 0.0891], ["Ca", 0.1551, 0.6976, 0.0787], ["Ca", 0.7393, 0.4898, 0.1339], ["O", 0.4762, 0.092, 0.1798], ["O", 0.6008, 0.9517, 0.7844], ["O", 0.0093, 0.3691, 0.5296], ["Si", 0.9504, 0.9105, 0.1631], ["Ca", 0.4372, 0.0277, 0.6617], ["O", 0.3757, 0.5986, 0.7815], ["O", 0.2977, 0.553, 0.4494], ["Ca", 0.718, 0.2268, 0.2353], ["O", 0.9035, 0.4876, 0.2393], ["N", 0.875, 0.2748, 0.3513], ["O", 0.3474, 0.9156, 0.5476], ["O", 0.6014, 0.3357, 0.0513], ["O", 0.0081, 0.0024, 0.2374], ["Ca", 0.5709, 0.0092, 0.9632], ["Si", 0.0053, 0.2613, 0.8742], ["O", 0.3058, 0.9787, 0.334], ["O", 0.5221, 0.0635, 0.5018], ["O", 0.4808, 0.5356, 0.048], ["Si", 0.5634, 0.4417, 0.9694], ["O", 0.1771, 0.662, 0.2828], ["O", 0.0977, 0.5848, 0.9316], ["Si", 0.3633, 0.4647, 0.7864], ["Si", 0.3938, 0.5247, 0.1549], ["Si", 0.1255, 0.477, 0.8497], ["O", 0.6693, 0.5104, 0.9402], ["O", 0.4261, 0.4065, 0.227], ["O", 0.0666, 0.5128, 0.7273], ["O", 0.2246, 0.807, 0.9136], ["N", 0.4963, 0.402, 0.8436]]}, "run_times": ["r²SCAN and HSE06 on the channel's crystal in our DFT code (8 atoms): 8 s on 16 vCPUs (Intel Xeon).", "melt, quench and vibrations of the glass with PET-MAD, 6 runs (117 atoms): 2,469 to 2,604 s each on 4 vCPUs (AMD EPYC).", "r²SCAN relaxation of the glass in our DFT code, 6 runs (117 atoms): 435 to 761 s each on 16 vCPUs (Intel Xeon).", "levels of the glass in our DFT code, once with HSE06 and twice with dielectric-dependent PBE0, 6 runs (117 atoms): 276 to 743 s each on 16 vCPUs (AMD EPYC, Intel Xeon).", "melt and quench of the insulator on the channel with PET-MAD, 10 runs (289 atoms): 979 to 1,492 s each on 16 vCPUs (AMD EPYC, Intel Xeon).", "r²SCAN relaxation of the stack in our DFT code, 10 runs (385 atoms): 269 to 804 s each on 16 vCPUs (AMD EPYC, Intel Xeon)."]}